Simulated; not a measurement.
{"formula": "LiNdP4N8", "space_group": "Pnma", "property": "elastic stiffness", "method": {"name": "r²SCAN, from the stresses under strains of about 1% with the atoms relaxed, at 0 K", "program": "our DFT code", "known_error": "In our tests of r²SCAN on semiconductors and insulators without moments, the bulk modulus was typically 6% from the measured one (167 crystals), and the shear modulus 4%, mostly too high (57)."}, "notes": ["The constants are the independent ones, in Voigt's notation, with x along a and y in the plane of a and b.", "The first three moduli are a polycrystal's, as Hill's means of Reuss's and Voigt's bounds, and they give the sound speeds and the Debye temperature. The hydrostatic bulk modulus is a single crystal's, in the limit of zero pressure. The minimum conductivity is Cahill's estimate of what vibrations alone would carry in the same solid fully disordered, at high temperature, and isn't the crystal's.", "An elastically stable crystal can still have unstable vibrations.", "With 4f held in the core, any softening from those electrons' order or their response to a strain is left out. In our tests on 19 such crystals of trivalent lanthanides, eight of them elements, the bulk modulus was typically 4% from the measured one.", "The remaining notes are on the crystal's structure and ground state.", "Nd is calculated as trivalent, with its 4f electrons held in the core, so their moment and levels are left out. Its PAW file is pslibrary's, regenerated with an added f projector that was set by agreement with VASP.", "The gap in r²SCAN is usually too narrow, but the 4f levels that are left out, above all Pr's and Tb's, can really lie inside a wide gap, and make the real one narrower still."], "values": {"bulk_modulus_GPa": 164, "shear_modulus_GPa": 103, "young_modulus_GPa": 254, "poisson_ratio": 0.24, "elastically_stable": true, "elastic_constants_GPa": {"C11": 268, "C12": 87.2, "C13": 107, "C22": 344, "C23": 73.0, "C33": 328, "C44": 98.9, "C55": 118, "C66": 80.2}, "density_g_per_cm3": 4.08, "hydrostatic_bulk_modulus_GPa": 163, "bulk_modulus_bounds_GPa": [163, 164], "shear_modulus_bounds_GPa": [101, 104], "universal_anisotropy_index": 0.17, "bulk_over_shear_modulus": 1.59, "young_moduli_along_x_y_z_GPa": [221, 311, 281], "linear_compressibilities_along_x_y_z_per_TPa": [2.37, 1.91, 1.85], "longitudinal_sound_speed_km_per_s": 8.57, "transverse_sound_speed_km_per_s": 5.01, "mean_sound_speed_km_per_s": 5.56, "debye_temperature_K": 739, "minimum_lattice_thermal_conductivity_W_per_m_K": 2.1}, "structure": {"cell": {"a": 8.745, "b": 7.881, "c": 9.135}, "sites": [["Li", "4c", 0.0531, 0.25, 0.0658], ["Nd", "4c", 0.4138, 0.25, 0.0855], ["P", "8d", 0.0704, 0.5628, 0.1908], ["P", "8d", 0.2289, 0.5591, 0.918], ["N", "4c", 0.199, 0.25, 0.42], ["N", "4c", 0.4766, 0.25, 0.6388], ["N", "8d", 0.0763, 0.5661, 0.8171], ["N", "8d", 0.1296, 0.5571, 0.3593], ["N", "8d", 0.1971, 0.0252, 0.0788]], "relaxed_in": "r²SCAN", "starting_structure": "a calculated one from the Materials Project"}, "ground_state": {"method": "r²SCAN", "program": "our DFT code", "energy_above_hull_meV_per_atom": 0, "magnetic_order_without_4f_moments": "none"}, "run_times": {"this_property": ["Our DFT code, r²SCAN relaxation in a fixed cell for the elastic constants, 7 runs (56 atoms, 36 k-points): from 15 s (4 steps) to 95 s (5 steps) on 16 vCPUs, summing to 6.2 min."]}}